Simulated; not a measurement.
{"material": "amorphous SiO₂/largely crystalline HfO₂ with an oxide layer of 50% Ce and 50% Y", "family": "dipole layers between amorphous silica and largely crystalline hafnia", "design": {"dopant": "Y", "codopant": "Ce", "share": 50}, "added_cations_1e14_per_cm2": {"Ce": 3.63, "Y": 3.63}, "method": "Learned potentials made this structure. NEP89 quenched the two films, and PET-MAD relaxed them, and then, with every mass set to 25 u, melted the middle of the stack at 5000 K, held it at 3200 K for 4.5 ps, cooled it to 1400 K in 9 ps and then to 100 K, and relaxed it. r²SCAN at 500 eV (PAW, Γ point, dipole correction) then relaxed it for up to 12 steps, towards 0.12 eV/Å. Atoms tagged 0 stayed where the potentials put them, and those tagged 2 moved as one body. The undoped stacks' and crystalline oxides' values were calculated beforehand in the DFT code, with the same PAW files. A threshold shift is the vacuum step of a blank, which is the same stack with a layer of HfO₂, less this stack's.", "check_against_measurements": "This method missed its check: for six elements, differences between mean shifts were 0.32 V off, where 0.25 was allowed and predicting no change gives 0.44. That supports a large change's direction, and not its size. The other quantities are unchecked. No measured shift was compared for Ce. Measured with Y alone, in other stacks: −0.14 V for 0.1 nm of its oxide, and −0.22 V for 0.7 nm (Zheng et al., IEEE Transactions on Electron Devices, 2022).", "limits": "There is no silicon channel, gate metal or fixed charge, and the layer was put at the interface by hand. The potentials have no explicit long-range electrostatics. PET-MAD's energies favour large dipoles more than r²SCAN's do, so it probably exaggerates differences between layers. The slab's free faces can set its gap. The melt's height is fixed by an assumed volume for each oxide, which the added thickness mostly repeats.", "note": "This is one small glass. Its step scatters from glass to glass by 0.6 to 1.2 V, depending on the layer, so only the mean of many is a prediction. A state's shares are as the DFT code divides it among the atoms, and another division would give other shares.", "zero_of_the_shifts": "The blank only adds HfO₂ to HfO₂, which should shift nothing, yet its vacuum step lies 0.26 ± 0.05 V from that of the stack with no layer, for an unknown cause. So the zero of these shifts is unsure by about that much, and those from the blank were mostly more negative than the measured ones.", "threshold_shift_of_all_cells_V": {"mean": -0.413, "standard_error": 0.062, "cells": 125, "mean_from_the_stack_with_no_layer": -0.145}, "r2SCAN": {"vacuum_step_hafnia_less_silica_eV": -1.219, "slab_gap_eV": 1.421, "highest_filled_state_shares": {"O": 0.94, "Si": 0.0, "Hf": 0.04, "Y": 0.01, "Ce": 0.01}, "lowest_empty_state_shares": {"O": 0.04, "Si": 0.0, "Hf": 0.0, "Y": 0.0, "Ce": 0.96}, "threshold_shift_V": -0.274, "largest_force_left_eV_per_angstrom": 0.067, "dopants": {"Ce": {"effective_coordination_number": 3.27, "oxygen_bond_angstrom": 2.091, "share_of_its_oxygens_on_Si": 0.62, "share_of_its_oxygens_on_Hf": 0.15}, "Y": {"effective_coordination_number": 5.73, "oxygen_bond_angstrom": 2.284, "share_of_its_oxygens_on_Si": 0.26, "share_of_its_oxygens_on_Hf": 0.68}}, "Si_O_Si_bridges": 42, "oxygens_on_one_Si": 12, "O_O_bonds": 0}, "HSE06_on_that_structure": {"vacuum_step_hafnia_less_silica_eV": -1.3, "slab_gap_eV": 2.903}, "structure_from_the_learned_potentials": {"cell_angstrom": [10.5, 10.5, 29.0], "elements": "O Si Si O O Si Si O O Si O O Si O O O O O Si O O O O O O O O O Si O O Si O O O Si Si O O O Si O O O Si O O Si O O Si Si Si O Si O O O O Si O O Si Si Si O Si Si O O O O Hf Hf O Hf Hf O O O Hf Hf O O O O O O O O O O Hf O O O Hf Hf Hf O O O O O O Hf O Hf O O O O O O O O O Hf Hf Hf O O O Hf O O O Hf O O Hf Hf Hf O O Hf O O Hf O O Hf O Hf Y Ce O Y O O Ce Ce Y O O Ce O O O O O Y O O O O", "tags": "1000101111101001001100001010101011101111000010000101110001101010001001101211121122121222121222211212211122211212112222212111111212112122221111221111111111111111111111", "positions_angstrom": [[10.335, 0.094, 9.829], [2.773, 7.508, 5.94], [5.548, 6.995, 6.744], [3.584, 1.217, 7.685], [2.821, 1.439, 10.036], [3.217, 6.475, 8.45], [0.064, 4.187, 10.045], [1.67, 4.011, 10.332], [4.893, 10.145, 9.589], [6.306, 9.934, 10.449], [7.63, 2.63, 9.092], [2.497, 7.604, 7.54], [2.383, 2.682, 10.985], [8.548, 8.969, 5.782], [0.393, 4.509, 6.519], [10.148, 2.642, 9.688], [6.854, 7.806, 7.256], [10.115, 5.268, 8.882], [4.127, 1.028, 9.186], [0.098, 7.171, 14.362], [9.142, 8.653, 8.352], [6.147, 5.694, 5.983], [2.276, 0.732, 5.553], [8.913, 0.657, 7.319], [3.096, 8.909, 11.408], [10.33, 0.14, 5.175], [1.137, 1.879, 11.698], [8.212, 4.478, 7.226], [10.329, 1.419, 10.767], [4.796, 1.503, 5.403], [9.736, 4.719, 11.33], [2.027, 4.667, 6.472], [2.891, 6.721, 9.999], [7.558, 1.304, 14.182], [5.182, 2.125, 9.657], [0.05, 9.358, 8.773], [6.144, 3.327, 9.262], [3.655, 3.24, 11.82], [6.197, 0.21, 11.897], [9.217, 1.377, 11.937], [6.69, 4.342, 6.683], [7.545, 0.778, 5.059], [4.416, 7.71, 5.788], [2.776, 3.269, 6.063], [6.21, 1.22, 13.219], [5.593, 3.934, 7.825], [2.401, 5.958, 5.505], [9.656, 5.201, 7.334], [9.346, 6.672, 6.723], [4.289, 9.837, 18.285], [8.824, 0.057, 5.787], [5.158, 3.89, 11.966], [2.035, 7.871, 10.78], [0.873, 8.312, 9.691], [1.202, 10.078, 5.88], [2.55, 5.073, 7.961], [4.798, 6.534, 8.104], [1.134, 7.308, 12.02], [5.907, 4.294, 10.548], [6.364, 1.635, 5.816], [6.164, 2.743, 12.602], [6.475, 1.238, 7.398], [1.296, 7.955, 13.55], [3.366, 1.736, 6.17], [7.773, 1.135, 8.382], [0.888, 9.844, 7.471], [8.997, 7.442, 14.174], [8.456, 7.984, 7.048], [6.737, 3.186, 5.571], [7.62, 6.09, 9.461], [7.509, 0.055, 9.534], [1.851, 8.677, 5.287], [4.369, 3.12, 19.859], [4.368, 2.128, 23.515], [4.472, 1.797, 18.176], [7.746, 3.174, 19.815], [7.404, 2.652, 16.143], [2.617, 0.98, 23.939], [9.272, 2.203, 16.726], [0.92, 9.886, 18.127], [2.615, 10.046, 22.412], [6.121, 10.044, 22.41], [8.691, 8.977, 13.712], [4.368, 3.381, 21.934], [7.818, 9.528, 18.081], [6.12, 8.671, 23.88], [9.618, 8.67, 23.892], [7.879, 8.633, 21.929], [8.117, 7.234, 15.527], [2.616, 6.232, 23.941], [6.118, 9.512, 20.2], [4.368, 0.657, 22.125], [9.616, 4.79, 22.416], [7.868, 5.909, 22.121], [6.119, 0.979, 23.938], [0.569, 1.855, 18.526], [8.135, 8.434, 19.779], [4.368, 7.379, 23.512], [0.789, 8.707, 19.795], [0.86, 8.633, 21.929], [7.87, 3.383, 21.932], [9.626, 9.965, 20.238], [2.656, 4.602, 20.244], [2.629, 2.063, 19.918], [0.867, 0.66, 22.123], [2.615, 4.792, 22.419], [4.367, 5.906, 22.126], [0.933, 3.409, 19.784], [6.002, 1.923, 20.154], [6.12, 3.421, 23.887], [4.66, 6.774, 19.04], [7.87, 0.66, 22.12], [2.419, 1.687, 16.595], [9.544, 4.045, 20.254], [0.867, 3.382, 21.936], [2.614, 8.672, 23.88], [6.118, 6.231, 23.939], [7.87, 2.127, 23.514], [6.118, 4.793, 22.416], [6.131, 5.603, 18.347], [4.369, 8.631, 21.929], [8.313, 6.379, 13.096], [5.785, 8.215, 14.325], [4.006, 3.043, 16.519], [10.425, 2.674, 14.26], [8.109, 1.401, 19.016], [4.382, 4.266, 18.153], [7.87, 7.379, 23.512], [6.106, 4.502, 20.247], [9.614, 3.419, 23.89], [6.146, 0.487, 18.673], [2.548, 0.693, 18.422], [0.864, 7.38, 23.513], [2.598, 9.896, 20.308], [9.615, 6.227, 23.941], [9.618, 10.041, 22.414], [9.618, 0.976, 23.941], [0.866, 5.907, 22.125], [4.146, 8.523, 19.772], [7.408, 6.794, 19.073], [9.411, 10.234, 16.024], [9.58, 0.476, 17.889], [2.618, 3.422, 23.891], [0.867, 2.126, 23.518], [2.722, 5.739, 18.152], [4.269, 9.079, 13.25], [6.571, 0.878, 16.707], [7.407, 9.411, 15.72], [7.236, 3.82, 17.899], [2.806, 7.72, 14.098], [8.387, 6.984, 10.813], [8.988, 3.49, 13.085], [0.742, 3.18, 16.406], [5.629, 6.192, 16.5], [5.608, 3.449, 15.48], [6.34, 5.87, 14.648], [2.333, 7.586, 19.211], [6.653, 8.424, 10.836], [5.212, 5.176, 12.915], [8.06, 4.16, 14.849], [9.856, 7.433, 19.632], [9.939, 0.32, 13.952], [1.086, 9.556, 13.532], [4.95, 0.614, 14.028], [2.647, 4.4, 16.172], [0.902, 4.544, 18.168]]}, "structure_after_r2SCAN": {"cell_angstrom": [10.5, 10.5, 29.0], "elements": "O Si Si O O Si Si O O Si O O Si O O O O O Si O O O O O O O O O Si O O Si O O O Si Si O O O Si O O O Si O O Si O O Si Si Si O Si O O O O Si O O Si Si Si O Si Si O O O O Hf Hf O Hf Hf O O O Hf Hf O O O O O O O O O O Hf O O O Hf Hf Hf O O O O O O Hf O Hf O O O O O O O O O Hf Hf Hf O O O Hf O O O Hf O O Hf Hf Hf O O Hf O O Hf O O Hf O Hf Y Ce O Y O O Ce Ce Y O O Ce O O O O O Y O O O O", "tags": "1000101111101001001100001010101011101111000010000101110001101010001001101211121122121222121222211212211122211212112222212111111212112122221111221111111111111111111111", "positions_angstrom": [[10.268, 0.054, 9.841], [2.773, 7.508, 5.94], [5.548, 6.995, 6.744], [3.584, 1.217, 7.685], [2.719, 1.356, 10.014], [3.217, 6.475, 8.45], [-0.048, 4.138, 10.037], [1.55, 3.944, 10.335], [4.787, 10.071, 9.515], [6.205, 9.864, 10.35], [7.584, 2.616, 9.122], [2.497, 7.604, 7.54], [2.231, 2.585, 10.952], [8.548, 8.969, 5.782], [0.393, 4.509, 6.519], [10.064, 2.59, 9.646], [6.854, 7.806, 7.256], [10.115, 5.268, 8.882], [4.054, 0.983, 9.186], [-0.408, 6.981, 14.204], [9.142, 8.653, 8.352], [6.147, 5.694, 5.983], [2.276, 0.732, 5.553], [8.913, 0.657, 7.319], [2.866, 8.832, 11.525], [10.33, 0.14, 5.175], [0.999, 1.787, 11.69], [8.212, 4.478, 7.226], [10.189, 1.387, 10.754], [4.796, 1.503, 5.403], [9.568, 4.604, 11.309], [2.027, 4.667, 6.472], [2.855, 6.696, 10.007], [7.097, 1.059, 14.115], [5.112, 2.081, 9.658], [0.05, 9.358, 8.773], [6.083, 3.283, 9.245], [3.499, 3.123, 11.788], [6.045, 0.123, 11.781], [8.998, 1.345, 11.84], [6.69, 4.342, 6.683], [7.545, 0.778, 5.059], [4.416, 7.71, 5.788], [2.776, 3.269, 6.063], [5.856, 1.115, 13.041], [5.593, 3.934, 7.825], [2.401, 5.958, 5.505], [9.656, 5.201, 7.334], [9.346, 6.672, 6.723], [3.544, 9.627, 18.074], [8.824, 0.057, 5.787], [4.964, 3.817, 11.867], [1.909, 7.772, 10.787], [0.856, 8.285, 9.651], [1.202, 10.078, 5.88], [2.55, 5.073, 7.961], [4.798, 6.534, 8.104], [0.877, 7.164, 11.922], [5.789, 4.262, 10.515], [6.364, 1.635, 5.816], [5.983, 2.678, 12.506], [6.475, 1.238, 7.398], [0.845, 7.744, 13.484], [3.366, 1.736, 6.17], [7.773, 1.135, 8.382], [0.888, 9.844, 7.471], [8.498, 7.291, 13.99], [8.456, 7.984, 7.048], [6.737, 3.186, 5.571], [7.542, 5.972, 9.346], [7.435, 0.037, 9.498], [1.851, 8.677, 5.287], [3.617, 2.917, 19.677], [3.6, 1.905, 23.328], [3.742, 1.598, 17.994], [6.997, 2.97, 19.643], [6.736, 2.523, 15.995], [1.849, 0.756, 23.752], [8.566, 2.013, 16.582], [0.2, 9.695, 17.964], [1.847, 9.822, 22.225], [5.352, 9.82, 22.223], [8.281, 8.805, 13.446], [3.599, 3.158, 21.746], [7.09, 9.35, 17.863], [5.352, 8.448, 23.693], [8.85, 8.447, 23.704], [7.11, 8.41, 21.742], [7.584, 7.156, 15.325], [1.847, 6.009, 23.754], [5.359, 9.324, 19.997], [3.6, 0.433, 21.938], [8.847, 4.567, 22.229], [7.099, 5.685, 21.934], [5.35, 0.756, 23.751], [-0.127, 1.662, 18.33], [7.379, 8.262, 19.585], [3.599, 7.155, 23.325], [0.044, 8.488, 19.608], [0.091, 8.409, 21.742], [7.102, 3.16, 21.745], [8.882, 9.778, 20.033], [1.901, 4.389, 20.057], [1.891, 1.853, 19.737], [0.098, 0.436, 21.936], [1.846, 4.568, 22.232], [3.598, 5.682, 21.939], [0.194, 3.213, 19.608], [5.255, 1.716, 19.969], [5.351, 3.197, 23.7], [3.882, 6.548, 18.905], [7.101, 0.436, 21.933], [1.743, 1.45, 16.378], [8.795, 3.829, 20.065], [0.098, 3.158, 21.749], [1.845, 8.448, 23.693], [5.349, 6.007, 23.752], [7.101, 1.903, 23.327], [5.349, 4.569, 22.228], [5.373, 5.414, 18.223], [3.6, 8.408, 21.742], [7.877, 6.182, 12.934], [5.17, 8.285, 14.332], [3.322, 2.855, 16.322], [9.84, 2.544, 14.147], [7.371, 1.213, 18.841], [3.647, 4.066, 17.961], [7.101, 7.155, 23.324], [5.342, 4.29, 20.07], [8.845, 3.195, 23.703], [5.405, 0.307, 18.477], [1.826, 0.484, 18.243], [0.096, 7.156, 23.326], [1.854, 9.688, 20.117], [8.846, 6.004, 23.754], [8.85, 9.817, 22.227], [8.849, 0.752, 23.754], [0.097, 5.684, 21.938], [3.398, 8.323, 19.58], [6.627, 6.613, 18.959], [8.86, 10.066, 15.868], [8.883, 0.29, 17.752], [1.849, 3.198, 23.704], [0.098, 1.902, 23.331], [1.969, 5.54, 17.959], [3.486, 9.2, 13.562], [5.864, 0.741, 16.515], [6.83, 9.346, 15.53], [6.518, 3.66, 17.736], [2.287, 7.483, 14.172], [8.243, 6.926, 10.692], [8.494, 3.466, 12.945], [0.058, 2.956, 16.27], [4.975, 6.068, 16.372], [4.941, 3.322, 15.321], [5.801, 5.83, 14.57], [1.583, 7.4, 18.983], [6.616, 8.351, 10.624], [4.9, 5.124, 12.775], [7.452, 4.023, 14.707], [9.086, 7.252, 19.415], [9.456, 0.163, 13.832], [0.698, 9.368, 13.498], [4.446, 0.711, 13.719], [1.947, 4.177, 15.979], [0.167, 4.336, 17.99]]}, "run_times": ["melt and quench of 2 cells with the learned potential PET-MAD, 64 runs (166 atoms): 2,122 to 6,489 s each on 4 vCPUs (AMD EPYC, Intel Xeon).", "r²SCAN relaxation, 128 runs (166 atoms): 437 to 18,633 s each on 16 vCPUs (AMD EPYC, Intel Xeon).", "HSE06 single point, 4 runs (166 atoms): 492 to 839 s each on 16 vCPUs (AMD EPYC)."]}